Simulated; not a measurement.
{"formula": "Ba2LuFeO6", "space_group": "Fm-3m", "property": "magnetic ordering temperature, exchange couplings and magnons", "method": {"name": "r²SCAN+U (U = 2.5 eV on Fe) fit to collinear orders' energies, with a classical Monte Carlo", "program": "The DFT code and UppASD 6.0.2", "known_error": "On oxides and fluorides with a U it was mostly too low, and came within a quarter of the measured ordering temperature for 7 of 9 in our first test but only 1 of 11 in a second, where it gave 0.1 to 2 times the measured one, and it was far too high for a ferromagnetic iodide."}, "notes": ["The couplings are from the energies of collinear orders, with the relaxed crystal held. 10 runs were made, in cells of up to 40 atoms. The k-meshes have 16 to 36 points.", "The Curie–Weiss temperature is much rougher than an ordering temperature, and can have the wrong sign where couplings compete.", "A coupling's neighbours are the number of such pairs that an atom of its first site has, on average.", "With the same couplings, quantum spins S would have mean-field and Curie–Weiss temperatures (S + 1)/S times as large as these classical ones.", "With a U the couplings and magnons may still be too strong. Classical spins order too low, which can hide that in the temperature.", "The remaining notes are on the crystal's structure and ground state.", "In our tests on oxides, the gap in r²SCAN with a U missed measured ones by 0.5 eV on average, and was about as often too wide as too narrow.", "r²SCAN+U can choose the wrong magnetic order, or give one to a crystal that really has none."], "caution": "Some of these results are doubtful; see the notes after them.", "values": {"neel_temperature_K": 15, "mean_field_temperature_K": 27, "curie_weiss_temperature_K": -90, "model_keeps_the_order": true, "magnon_bandwidth_meV": 10, "mean_spins_with_what_they_induce_μB": {"Fe": 3.0}, "chief_couplings": [{"pair": "Fe–Fe", "distance_Å": 5.75, "neighbours": 12, "spins": "half opposed", "J_meV": -1.35}, {"pair": "Fe–Fe", "distance_Å": 8.14, "neighbours": 6, "spins": "opposed", "J_meV": -1.16}]}, "structure": {"cell": {"a": 8.135}, "sites": [["Ba", "8c", 0.25, 0.25, 0.25], ["Lu", "4a", 0, 0, 0], ["Fe", "4b", 0.5, 0.5, 0.5], ["O", "24e", 0.2679, 0, 0]], "relaxed_in": "r²SCAN+U (U = 2.5 eV on Fe)", "starting_structure": "a calculated one from the Alexandria database"}, "ground_state": {"method": "r²SCAN+U", "program": "dft", "energy_above_hull_meV_per_atom": 6, "magnetic_order": "antiferromagnetic"}, "notes_on_the_results": {"notes": ["They are fitted to E = −Σ J e·e over pairs of unit vectors, so a positive J favours parallel spins. There are 2 couplings, out to 8.1 Å, which take in those of longer bonds. The fit misses the energies by 0.62 meV per spin, where those energies span 16 meV per spin. So large a misfit could hide weak couplings that matter, so the results are rough.", "All of one atom's couplings add up to: Fe +6.95 meV. In such a sum each counts as positive where it favours this order. In the model, parallel spins lie 15 meV per spin above this order, with the structure held.", "In the model this order is stable against every small turn, so no spiral, canting or other order lies lower.", "The order's stiffness depends on distant couplings, which stand in for all longer ones, so the Monte Carlo's figure is rough. Couplings that oppose this order cancel 54% of those that favour it. The Monte Carlo's figure is sensitive to errors in that share.", "The magnons are from linear spin-wave theory without anisotropy, and long waves travel at 7.2 km/s in the fastest direction and 3.1 in the slowest. But the long waves depend too much on distant couplings for that to be given as a value."]}, "run_times": {"this_property": ["r²SCAN+U single point, 8 runs (spin-polarised): from 16 s to 2.5 min (both of those: 40 atoms, 16 k-points) on 4 vCPUs (Intel Xeon), summing to 5.5 min.", "r²SCAN+U single point, 2 runs (40 atoms, 16 k-points, spin-polarised): 10 to 18 s each on 16 vCPUs (Intel Xeon).", "UppASD, classical Heisenberg Monte Carlo temperature scan with the model's ground state and spin waves (2 spins and 18 couplings per cell, supercells of some thousands of spins): 18 s on 16 vCPUs (AMD EPYC).", "Together these used 34 vCPU-minutes."]}}